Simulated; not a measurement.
{"formula": "CeIr2Ge2", "space_group": "P4/nmm", "property": "magnetic moments under pressure", "method": {"name": "r²SCAN, from cells of slightly less and more volume with the shape and atoms relaxed, at 0 K", "program": "dft", "known_error": "In our tests of r²SCAN on three strongly magnetic metals, the net moment's fall with pressure was within 12% of the measured one in two of them, but three times too small in YFe₂, and in 29 crystals whose d ln m/d ln V was 1 or more, another meta-GGA found no magnetic order in half, and typically differed by a factor of two in the rest."}, "notes": ["The values leave out spin–orbit coupling.", "The remaining notes are on the crystal's structure and ground state.", "r²SCAN leaves the 4f electron of trivalent Ce at the Fermi level, which can make an insulator a metal. A partly filled 4f shell has several states in r²SCAN, and a calculation can end in one that is up to 0.1 eV per atom above the lowest.", "r²SCAN can give a metal moments that are too large, or that the real one lacks, and can choose the wrong order."], "caution": "The crystal's structure or ground state is in some doubt; see the notes after the results.", "values": {"log_moment_slope_with_log_volume": 1.81, "hydrostatic_bulk_modulus_GPa": 160}, "structure": {"origin_choice": 2, "cell": {"a": 4.255, "c": 10.076}, "sites": [["Ce", "2c", 0.25, 0.25, 0.2556], ["Ir", "2a", 0.75, 0.25, 0], ["Ir", "2c", 0.25, 0.25, 0.6278], ["Ge", "2b", 0.75, 0.25, 0.5], ["Ge", "2c", 0.25, 0.25, 0.8693]], "relaxed_in": "r²SCAN", "starting_structure": "a measured one from the Crystallography Open Database"}, "ground_state": {"method": "r²SCAN", "program": "dft", "energy_above_hull_meV_per_atom": 0, "magnetic_order": "ferromagnetic", "kind_of_order_is_decided_in_this_method": false}, "notes_on_the_results": {"notes": ["With 2% less and more volume (steps of 0.02 in ln V), and the shape and atoms relaxed, in the same magnetic order, the pressure changes by +3.35 and −3.05 GPa, which is a bulk modulus of 160 GPa. Each 1% of volume changes a by 0.36% and c by 0.28%.", "The integral of the spin density's size, which is 0.19 μB per atom, changes by −3.82% when squeezed and by +3.44% when stretched, so d ln m/d ln V is 1.81. The net moment changes by −0.033 and +0.028 μB per formula unit.", "The remaining notes are on the crystal's structure and ground state.", "Learned potentials relaxed some other structures of this formula and put them higher, and DFT didn't calculate them, so one may still be lower.", "The magnetic order is undecided, since the lowest states are too close to rank with confidence."]}, "run_times": {"this_property": ["r²SCAN relaxation in a fixed cell, 5 runs (10 atoms, 486 k-points, spin-polarised): from 48 s (1 step) to 99 s (4 steps) on 16 vCPUs (AMD EPYC), summing to 6.8 min."]}}